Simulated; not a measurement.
{"formula": "Fe(H2PO4)2·2H2O", "space_group": "P2_1/c", "property": "dielectric response", "method": {"name": "r²SCAN+U+rVV10 (U = 2.5 eV on Fe) finite displacements for the vibrations and the Born charges, by forces and Berry phases, and HSE06 perturbation theory for the electronic permittivity, at 0 K, in its magnetic order", "program": "dft", "known_error": "In our tests of this method on magnetic insulators in which HSE06 gave a value, most of them with a U, the electronic permittivity was typically 5% from the measured one (12 crystals, whose mean errors reached 10%), and the static one typically 7% (15, many measured at room temperature, whose mean errors reached 21%), but no tested crystal was molecular or hydrogen-bonded or was made of layers or chains."}, "notes": ["Perturbation theory here doesn't take r²SCAN with spin, so the electronic permittivity is HSE06's, on the same structure.", "Any group that turns in the real crystal, and would add to the static permittivity, is held here in one orientation.", "The indices and the reflectance, at normal incidence, hold well below the gap and above the vibrations, and the polarisability is by Clausius and Mossotti's relation. A single permittivity is a mean over directions, and the single index and the reflectance follow from the mean electronic permittivity. The principal indices are listed lowest first, and the birefringence is their spread.", "Tensors have x along a and y in the plane of a and b, and a Born tensor is that of the atom at its site's listed position, with a row for each direction of the field. An element's sites are numbered in the structure's order.", "The listed frequencies are harmonic, at Γ and transverse, with each degenerate set given once. Stability away from Γ wasn't calculated.", "The remaining notes are on the crystal's structure and ground state.", "In our tests on oxides, the gap in r²SCAN with a U missed measured ones by 0.5 eV on average, and was about as often too wide as too narrow.", "r²SCAN+U+rVV10 can choose the wrong magnetic order, or give one to a crystal that really has none."], "caution": "Some of these results are doubtful; see the notes after them.", "values": {"static_permittivity": 5.31, "electronic_permittivity": 2.45, "ionic_permittivity": 2.86, "refractive_index": 1.56, "principal_refractive_indices": [1.526, 1.57, 1.596], "birefringence": 0.07, "reflectance_below_the_gap": 0.048, "electronic_polarisability_Å3_per_formula_unit": 14.6, "static_permittivity_tensor": [[4.83, 0, -0.18], [0, 5.36, 0], [-0.18, 0, 5.74]], "electronic_permittivity_tensor": [[2.39, 0, -0.09], [0, 2.47, 0], [-0.09, 0, 2.49]], "born_charges_e": [{"site": "Fe", "mean": 2.35, "tensor": [[2.23, -0.13, -0.06], [-0.25, 2.6, 0.18], [-0.15, -0.03, 2.21]]}, {"site": "H1", "mean": 0.84, "tensor": [[0.57, 0.35, -0.45], [0.22, 0.72, -0.46], [-0.36, -0.72, 1.23]]}, {"site": "H2", "mean": 0.67, "tensor": [[1.1, -0.41, -0.22], [-0.48, 0.54, 0.12], [-0.19, 0.11, 0.38]]}, {"site": "H3", "mean": 0.67, "tensor": [[0.52, -0.35, 0.2], [-0.26, 0.92, -0.35], [0.14, -0.32, 0.55]]}, {"site": "H4", "mean": 0.77, "tensor": [[0.43, 0.11, -0.16], [0.2, 0.61, -0.5], [-0.33, -0.44, 1.27]]}, {"site": "P", "mean": 3.39, "tensor": [[3.13, -0.17, -0.3], [-0.16, 3.42, 0.13], [-0.07, 0.11, 3.63]]}, {"site": "O1", "mean": -1.66, "tensor": [[-1.07, -0.1, 0.58], [-0.14, -1.53, 0.3], [0.44, 0.21, -2.37]]}, {"site": "O2", "mean": -1.67, "tensor": [[-1.49, -0.02, 0.23], [-0.01, -2.35, 0.33], [0.25, 0.32, -1.16]]}, {"site": "O3", "mean": -1.53, "tensor": [[-1.88, 0.21, 0.41], [0.21, -1.27, 0.35], [0.43, 0.41, -1.46]]}, {"site": "O4", "mean": -1.39, "tensor": [[-1.15, 0.23, -0.21], [0.2, -1.19, 0.56], [-0.25, 0.52, -1.82]]}, {"site": "O5", "mean": -1.27, "tensor": [[-1.27, -0.03, -0.05], [-0.1, -1.18, -0.04], [0.02, -0.05, -1.35]]}], "infrared_active_frequencies_cm-1": [81, 84, 97, 98, 111, 136, 148, 155, 159, 181, 199, 209, 244, 254, 254, 268, 282, 295, 320, 357, 367, 374, 397, 410, 457, 496, 499, 503, 519, 554, 570, 611, 631, 724, 737, 883, 884, 897, 911, 944, 953, 960, 969, 974, 996, 1033, 1061, 1108, 1122, 1210, 1212, 1241, 1295, 1678, 1678, 2715, 2784, 3050, 3088, 3215, 3251, 3365, 3382], "permittivity_that_each_adds": [0.0, 0.08, 0.07, 0.0, 0.0, 0.2, 0.12, 0.02, 0.19, 0.06, 0.17, 0.07, 0.24, 0.08, 0.0, 0.08, 0.14, 0.04, 0.0, 0.02, 0.07, 0.01, 0.05, 0.0, 0.0, 0.15, 0.01, 0.07, 0.1, 0.01, 0.02, 0.01, 0.01, 0.02, 0.0, 0.01, 0.04, 0.0, 0.04, 0.05, 0.0, 0.04, 0.0, 0.03, 0.0, 0.1, 0.09, 0.0, 0.07, 0.0, 0.01, 0.01, 0.03, 0.01, 0.0, 0.06, 0.02, 0.05, 0.0, 0.02, 0.01, 0.01, 0.01], "other_optical_frequencies_cm-1": [67, 80, 86, 97, 103, 128, 136, 154, 161, 198, 206, 242, 246, 251, 289, 299, 323, 352, 373, 400, 407, 436, 488, 499, 519, 519, 552, 569, 625, 633, 702, 712, 890, 891, 928, 928, 961, 971, 971, 985, 988, 993, 1053, 1103, 1107, 1128, 1211, 1216, 1246, 1336, 1671, 1674, 2718, 2805, 3043, 3064, 3203, 3210, 3365, 3384], "highest_polar_longitudinal_frequency_cm-1": 3411}, "structure": {"cell": {"a": 5.267, "b": 9.972, "c": 8.634, "beta": 124.17}, "sites": [["Fe", "2a", 0, 0, 0], ["H", "4e", 0.1207, 0.2226, 0.5043], ["H", "4e", 0.3978, 0.5757, 0.3321], ["H", "4e", 0.4067, 0.047, 0.7247], ["H", "4e", 0.4529, 0.61, 0.0988], ["P", "4e", 0.0938, 0.7157, 0.8419], ["O", "4e", 0.0248, 0.17, 0.8544], ["O", "4e", 0.1338, 0.6333, 0.369], ["O", "4e", 0.1386, 0.1675, 0.6092], ["O", "4e", 0.4063, 0.6422, 0.9761], ["O", "4e", 0.4799, 0.0357, 0.2114]], "relaxed_in": "r²SCAN+U+rVV10 (U = 2.5 eV on Fe)", "starting_structure": "a calculated one from the Materials Project"}, "ground_state": {"method": "r²SCAN+U+rVV10", "program": "dft", "energy_above_hull_meV_per_atom": 0, "magnetic_order": "antiferromagnetic"}, "notes_on_the_results": {"notes": ["Light that passes straight through the layers has indices of 1.570 and 1.596, which differ by 0.025.", "For a field straight across the layers the static permittivity is 4.95. Of the 2.86 that the ions add to the mean permittivity, 0.24 comes from the vibration at 244 cm⁻¹ (kinetic energy 70% O and 21% Fe). The lowest vibration that adds 0.1 or more is at 136 cm⁻¹ (67% O and 25% Fe), and adds 0.20. The polar vibrations' mean frequency, weighted by what each adds and taken over inverse squares, is 231 cm⁻¹. That leaves out those under 97 cm⁻¹, which together add only 0.08.", "The lowest optical vibration's kinetic energy is 75% O and 23% P, and the highest one's 95% H.", "A proton lies in a short hydrogen bond, which harmonic vibrations describe poorly.", "The structure's symmetry forbids piezoelectricity.", "For comparison, the crystal was relaxed again and calculated wholly in PBEsol, with a U of 3.5 eV on Fe, without dispersion forces. Its volume there is 0.3% smaller. Its gap on the k-mesh is then 3.48 eV. That gives a mean electronic permittivity of 2.68 and a static one of 6.31, with the lowest vibration at 73 cm⁻¹. That relaxation, and any run in PBEsol with phonons or Berry phases, count in this record's times, but not in its values."]}, "run_times": {"this_property": ["r²SCAN+U+rVV10 finite-difference Γ-point phonons with their ground state (42 atoms, 36 k-points, spin-polarised): 3.2 h on 16 vCPUs (AMD EPYC).", "r²SCAN+U+rVV10 single point with Berry-phase polarisation, 64 runs (42 atoms, 60 k-points, spin-polarised): 26 s to 2.2 min each on 16 vCPUs, summing to 67 min.", "HSE06 single point (42 atoms, 8 k-points, spin-polarised): 6.8 min on 16 vCPUs (Intel Xeon).", "HSE06 DFPT permittivity and Born charges with their ground state (42 atoms, 8 k-points, further k-points of its own for the field's response, spin-polarised): 6.8 min on 32 vCPUs (Intel Xeon).", "PBEsol+U single point, 2 runs (42 atoms, 36 k-points, spin-polarised): 13 s each on 16 vCPUs (AMD EPYC).", "PBEsol+U search for the lowest filling of the orbitals (42 atoms, 8 k-points, spin-polarised, light settings): 26 s on 4 vCPUs (AMD EPYC).", "PBEsol+U relaxation, 2 runs (42 atoms, spin-polarised): 37 s (108 k-points, 2 steps) and 44 s (36 k-points, 12 steps) on 16 vCPUs (AMD EPYC).", "PBEsol+U single point with band energies, 2 runs (42 atoms, 108 k-points, spin-polarised): 34 s (bands at 37 k-points) and 46 s (bands at 108 k-points) on 16 vCPUs (AMD EPYC).", "PBEsol+U DFPT Γ-point phonons, permittivity and Born charges with their ground state (42 atoms, 36 k-points, spin-polarised): 1.7 h on 16 vCPUs (Intel Xeon).", "Together these used 104 vCPU-hours."]}}